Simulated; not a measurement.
{"formula": "Y5Sn3", "space_group": "P6_3/mcm", "property": "a structure, formation energy and energy above competing phases from up to four learned potentials", "method": {"name": "a look by learned potentials, starting from the crystal as relaxed in r²SCAN", "program": "UPET 0.3.1; MACE 0.3.16; ASE 3.30", "run_in": "the learned potential PET-OMATPES", "as_run": ["Learned potentials relaxed the crystal again, with its symmetry kept, so the structure and all values here come from their relaxations and not from DFT's. They give no moments and no gap. This is PET-OMATPES's structure."], "in_general": "Up to four learned potentials, and not DFT, relax the crystal, its elements and its likeliest competing phases: PET-MAD 1.6 and PET-OMATPES, which learned r²SCAN, and PET-OMat and MACE-MPA-0, which learned PBE. The first that suits it gives the values. None has dispersion or tells magnetic orders apart. For nine in ten dense, nonmagnetic crystals, volume was within 1% of r²SCAN's, and energy above competing phases within 25 meV per atom. ASE relaxes each structure, and our own scripts compare their energies. A gas is taken as a solid, with a fixed correction to r²SCAN's gas in the potentials that learned that functional."}, "notes": ["potential | learned from | space group | volume (Å³ per atom) | formation energy (eV per atom) | height above the lowest mixture (meV per atom)", "Fixed settings of the potentials' relaxations of a crystal and its competing phases, unless a run says otherwise: BFGS moves the atoms and the cell together, in steps of up to 0.15 Å, until the forces are under 0.003 eV/Å or ten energies in a row lie within 0.04 meV per atom. It stops after 300 steps, or fewer in a cell of over 20 atoms, and has then settled only if its energy moved by under 2 meV per atom in the last fifth of those steps."], "caution": "Some of these results are doubtful; see the notes after them.", "values": {"volume_in_a_learned_potential_at_its_own_relaxed_structure_in_Å³_per_atom": 28.66, "formation_energy_in_a_learned_potential_at_its_own_relaxed_structures_in_eV_per_atom": -0.886, "energy_above_competing_phases_in_a_learned_potential_at_its_own_relaxed_structures_in_meV_per_atom": -83}, "structure": {"cell": {"a": 8.956, "c": 6.595}, "sites": [["Y", "4d", "1/3", "2/3", 0], ["Y", "6g", 0.24, 0, 0.25], ["Sn", "6g", 0.6059, 0, 0.25]], "relaxed_in": "r²SCAN", "starting_structure": "a measured one from the Crystallography Open Database"}, "notes_on_the_results": {"notes": ["Learned potentials relaxed the crystal again, with its symmetry kept, so the structure and all values here come from their relaxations and not from DFT's. They give no moments and no gap. This is PET-OMATPES's structure.", "Relaxed Y₅Sn₃: space group P6_3/mcm, 16 atoms in the primitive cell, 28.66 Å³ per atom, 5.80 g/cm³", "{\"group\": \"P6_3/mcm\", \"cell\": {\"a\": 8.955, \"c\": 6.602}, \"sites\": [[\"Y\", \"4d\", \"1/3\", \"2/3\", 0], [\"Y\", \"6g\", 0.2412, 0, 0.25], [\"Sn\", \"6g\", 0.6062, 0, 0.25]]}", "Neighbours: Y1 has 6 Sn at 3.21 Å and 8 Y (2 at 3.30 and 6 at 3.84 Å). Y2 has 5 Sn (2 at 3.08, 1 at 3.27 and 2 at 3.57 Å) and 10 Y (2 at 3.74, 4 at 3.84 and 4 at 3.94 Å). Sn has 9 Y at 3.08 to 3.57 Å. The shortest Sn–Sn distance is 3.81 Å.", "PET-OMATPES | r²SCAN | P6_3/mcm | 28.66 | −0.886 | −83", "PET-OMat | PBE | P6_3/mcm | 28.59 | −0.789 | −93", "MACE-MPA-0 | PBE | P6_3/mcm | 28.65 | −0.774 | −93", "Each potential's energies are on its own scale. It relaxed the elements too, and the listed phases that were likeliest to compete: 4 compounds of other formulas. In PET-OMATPES the energy above these competing phases is −83 meV per atom, which is the height above the mixture.", "PET-MAD is left out, since it learned from calculations without spin. Given the above, the following numbers count as no result, and can be far off. PET-MAD gave a volume of 28.67 Å³ per atom, a formation energy of −0.883 eV per atom and a height of −86 meV per atom above the lowest mixture.", "In PET-OMATPES, PET-OMat and PET-MAD, the lowest mixture is 56% Y₂Sn (from OQMD, space group Pnma) and 44% Y₄Sn₃ (structure by analogy, space group I-43d), by atoms. In MACE-MPA-0, it is 62% Y₂Sn (from OQMD, space group Pnma) and 38% Y₅Sn₄ (from the Materials Project, space group Pnma), by atoms.", "Relaxing the crystal took 6 steps in PET-OMATPES (from PET-MAD's result), 8 steps in PET-OMat and 7 steps in MACE-MPA-0."]}, "run_times": {"this_calculation": ["The learned potentials MACE-MPA-0, PET-MAD, PET-OMat and PET-OMATPES, relaxation in each, 9 runs: from 18 s (2 atoms) to 48 s (36 atoms) on 4 vCPUs (AMD EPYC), summing to 4.5 min."]}}